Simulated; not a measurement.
{"formula": "Tl3Cu2PdBr8", "space_group": "P-3m1", "property": "electric field gradients and quadrupole couplings", "method": {"name": "r²SCAN+U+rVV10 (U = 3 eV on Cu)", "program": "dft", "known_error": "In our tests on 74 crystals, none a known magnet or with a U, 83 quadrupole couplings lay typically 10% from the measured ones, but small ones can be far off, and in four salts with nearly degenerate d orbitals Fe's Mössbauer splittings were mostly 1.6 to 3 times too large."}, "notes": ["The gradients are for atoms at rest. Vzz is the tensor's principal value of largest size. A coupling is the size of eQVzz/h, for the isotope's tabulated quadrupole moment Q (Stone, IAEA, INDC(NDS)-0833, 2021). A site's number counts its element's sites in the structure's order.", "Spin–orbit coupling is left out, which can move the gradients at and beside Tl. In our tests it moved some heavy elements' by next to nothing, and Bi's in Bi₂Se₃ by over half.", "We haven't compared a gradient at Tl1 and Tl2 with measurement, so the known error doesn't cover it.", "The gradients are those of the magnetic state, whose order, uneven filling of the orbitals or slight distortion can give a site a gradient or an asymmetry that the structure's symmetry forbids. Where it makes a site's atoms differ, the largest is given. An NQR line leaves out the hyperfine field of that order, which would split it.", "The remaining notes are on the crystal's structure and ground state.", "r²SCAN+U+rVV10 can choose the wrong magnetic order, or give one to a crystal that really has none."], "caution": "The crystal's structure or ground state is in some doubt; see the notes after the results.", "values": {"sites": {"Tl1": {"Vzz_1e21_V_per_m2": -6.67, "asymmetry": 0.0}, "Tl2": {"Vzz_1e21_V_per_m2": -9.74, "asymmetry": 0.0}, "Cu": {"Vzz_1e21_V_per_m2": -5.66, "asymmetry": 0.0, "Vzz_axis": "along c (towards a neighbouring Br)", "isotope": "63Cu", "quadrupole_coupling_size_MHz": 30.1, "highest_NQR_line_MHz": 15.1}, "Pd": {"Vzz_1e21_V_per_m2": null}, "Br1": {"Vzz_1e21_V_per_m2": 22.2, "asymmetry": 0.0, "isotope": "79Br", "quadrupole_coupling_size_MHz": 166, "highest_NQR_line_MHz": 83.0}, "Br2": {"Vzz_1e21_V_per_m2": 40.4, "asymmetry": 0.06, "isotope": "79Br", "quadrupole_coupling_size_MHz": 302, "highest_NQR_line_MHz": 151}}}, "structure": {"cell": {"a": 7.154, "c": 9.234}, "sites": [["Tl", "1a", 0, 0, 0], ["Tl", "2d", "1/3", "2/3", 0.3852], ["Cu", "2d", "1/3", "2/3", 0.8047], ["Pd", "1b", 0, 0, 0.5], ["Br", "2d", "1/3", "2/3", 0.0518], ["Br", "6i", 0.1626, 0.8374, 0.6741]], "relaxed_in": "r²SCAN+U+rVV10 (U = 3 eV on Cu)", "starting_structure": "a calculated one from the Alexandria database"}, "ground_state": {"method": "r²SCAN+U+rVV10", "program": "dft", "energy_above_hull_meV_per_atom": 66, "magnetic_order": "ferromagnetic", "kind_of_order_is_decided_in_this_method": false}, "notes_on_the_results": {"notes": ["In 10²¹ V/m², Vzz comes out as +1.4 (asymmetry 0.00) at Pd. That isn't given as a value, since it's what is left of large parts that cancel, on which our codes have disagreed.", "By Löwdin's projections, Cu's d orbitals hold 9.78 electrons, and dxy + dx²−y² − (dxz + dyz)/2 − dz² is +0.01, with z along the axis of Vzz. These counts move charge from anions to cations, so they compare only between sites with like neighbours, and to about 0.03 electron. A positive imbalance makes Vzz more positive, but uneven p orbitals, which aren't counted, often outweigh it.", "At Tl1, Tl2, Br1 and Br2, a coarser mesh of k-points may change the gradient by up to a quarter, or by 0.04 × 10²¹ V/m² where it is small.", "The remaining notes are on the crystal's structure and ground state.", "The magnetic order is undecided, since the lowest states are too close to rank with confidence.", "The crystal comes out as a metal with its U, which suits insulators: a U favours moments, and an order of charges or orbitals that would open a gap can be missed."]}, "run_times": {"this_property": ["r²SCAN+U+rVV10 single point with electric field gradients, 2 runs (14 atoms, spin-polarised): 66 s (288 k-points) and 84 s (486 k-points) on 16 vCPUs (Intel Xeon).", "r²SCAN+U+rVV10 single point (14 atoms, 288 k-points, spin-polarised): 85 s on 16 vCPUs (Intel Xeon).", "Together these used 63 vCPU-minutes."]}}